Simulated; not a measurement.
{"formula": "Mg3ZrFe8", "space_group": "R3m", "property": "orbital make-up of the electronic states", "method": {"name": "r²SCAN, with Löwdin's projections of the states", "program": "our DFT code", "known_error": "In our tests on 61 crystals, our DFT code and VASP agreed within 0.05 eV on a centre and 1 point on a share nine times in ten, but another choice of orbitals often changes a share by 10 to 60% of itself, and typically moves a centre by 0.1 eV, or by 0.3 for an early metal's d and 0.7 for a metal's p."}, "notes": ["Our DFT code projects the states on free atoms' orbitals, made orthogonal by Löwdin's method, and our own script averages over energy, so counts and shares are approximate.", "A shell's centre is the mean energy of the middle 80% of its filled states, over all its element's atoms, and its marks are the means around their 10% and 90% points. Its count includes its share of the bonds, so a formally empty shell has one too.", "Energies are from the Fermi level, and states are counted down to −12 eV, or −17 for Zr 4d. A shell may have gaps between its marks, so its centre is a mean and needn't be a level. Weight in a distant band can pull a mark far out, and the centre too.", "Densities of states are of both spins, and are converged to about 5%, except beside narrow peaks and in dips. Those at the Fermi level are averaged over about 0.1 eV, so beside a steep edge they take in its tail.", "The rest of the states lies in shells that aren't named, such as most elements' outer s, or in no orbital, as between the atoms. Most metals' empty p shells aren't projected on, so their neighbours' counts and shares take in part of that weight.", "The remaining notes are on the crystal's structure and ground state.", "r²SCAN puts the magnetic metals Cr, Fe and Co too low in energy beside many of their compounds, so one that has been made can seem unstable, most of all where that element is among its competing phases.", "r²SCAN can give a metal moments that are too large, or that the real one lacks, and can choose the wrong order."], "structure": {"cell": {"a": 4.969, "c": 24.361}, "sites": [["Mg", "3a", 0, 0, 0], ["Mg", "3a", 0, 0, 0.1242], ["Mg", "3a", 0, 0, 0.4972], ["Zr", "3a", 0, 0, 0.623], ["Fe", "3a", 0, 0, 0.3105], ["Fe", "3a", 0, 0, 0.8115], ["Fe", "9b", 0.1664, 0.8336, 0.8943], ["Fe", "9b", 0.1671, 0.8329, 0.3946]], "relaxed_in": "r²SCAN", "starting_structure": "a calculated one from the Alexandria database"}, "values": {"filled_shells": {"Zr 4d": {"electrons_per_atom": 3.4, "centre_eV": -2.11, "lower_mark_eV": -4.3, "upper_mark_eV": -0.5}, "Fe 3d": {"electrons_per_atom": 6.8, "centre_eV": -2.36, "lower_mark_eV": -4.1, "upper_mark_eV": -0.7}}, "states_at_the_fermi_level_per_eV_per_atom": 0.75, "mean_states_per_eV_per_atom_in_ranges_from_the_fermi_level": {"−1.5 to 0 eV": 1.14, "−0.3 to 0 eV": 0.78, "0 to 0.3 eV": 0.67, "0 to 1.5 eV": 0.62}, "shares_at_the_fermi_level_percent": {"Fe 3d": 66, "Zr 4d": 7, "the rest": 26}, "states_at_the_fermi_level_per_eV_per_atom_of_its_element": {"Zr 4d": 0.67, "Fe 3d": 0.75}}, "ground_state": {"method": "r²SCAN", "program": "our DFT code", "energy_above_hull_meV_per_atom": 112, "magnetic_order": "ferrimagnetic"}, "notes_on_the_results": {"notes": ["Within 1.5 eV of the Fermi level the density of states, per eV and atom and averaged over about 0.1 eV, is highest (1.68) at −1.05 eV. It stays above half of that from −1.78 to −0.48 eV, which reaches beyond those 1.5 eV. Within 1.5 eV of the Fermi level it is lowest (0.53) at +0.30 eV."]}, "run_times": {"this_property": ["Our DFT code, r²SCAN single point with density of states (12 atoms, 9×9×9 k-mesh, 16×16×16 k-mesh for the density of states, spin-polarised): 2.7 min on 16 vCPUs (AMD EPYC)."]}}